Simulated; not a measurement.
{"formula": "MnB2", "space_group": "P6/mmm", "property": "sound speeds, the Debye temperature, and rough estimates of the thermal conductivity", "method": {"name": "Christoffel's equation for sound, starting from the crystal as relaxed in revPBE+D3", "program": "dft", "run_in": "revPBE+D3", "by_quantity": ["Debye temperature, longitudinal speed of sound, transverse speed of sound: revPBE+D3, from the elastic constants"], "in_general": "The elastic constants, from strained cells in the ground state's own method, give the speeds and the Debye temperature. Cahill's model gives the conductivity of a glass, and Slack's formula a rough one for the crystal, with no scattering calculated and the anharmonicity guessed from Poisson's ratio. In our test on 51 measured crystals, with r²SCAN's elastic constants, Slack's was typically off by a factor of 2.6, either way. The ground state's own program gives the stresses. Our own scripts fit the elastic constants to them, and apply the published formulas."}, "structure": {"cell": {"a": 2.974, "c": 2.889}, "sites": [["Mn", "1a", 0, 0, 0], ["B", "2d", "1/3", "2/3", 0.5]], "relaxed_in": "revPBE+D3", "starting_structure": "a measured one from the Crystallography Open Database"}, "values": {"longitudinal_sound_speed_of_a_polycrystal_in_km/s": 9.39, "shear_sound_speed_of_a_polycrystal_in_km/s": 5.74, "Debye_mean_of_the_sound_speeds_in_km/s": 6.28, "highest_sound_speed_in_any_direction_in_km/s": 10.38, "lowest_sound_speed_in_any_direction_in_km/s": 5.31, "acoustic_impedance_of_a_polycrystal_in_MRayl": 53.9, "Debye_temperature_from_the_elastic_constants_in_K": 960, "least_lattice_thermal_conductivity_at_300_K_by_Cahill's_model_in_W/(m_K)": 1.87, "lattice_thermal_conductivity_at_300_K_by_Slack's_formula_in_W/(m_K)": null}, "notes_on_the_results": {"notes": ["Sound, from the elastic constants by the DFT code's revPBE+D3: in a polycrystal 9.39 km/s lengthwise and 5.74 in shear, from a bulk modulus of 254 GPa, a shear modulus of 189 GPa and a density of 5.74 g/cm³. Its acoustic impedance is 53.9 MRayl.", "The three waves' speeds in km/s are 10.38, 6.49 and 5.31 along a; 7.92, 5.31 and 5.31 along c. Over all directions they range from 5.31 to 10.38.", "Debye temperature: 960 K, from a mean speed of 6.28 km/s, which is over the single crystal's directions and weights the slowest waves most.", "Cahill's model gives 1.87 W/(m K) at 300 K for the conductivity that its lattice would have as a glass, which is roughly the least that it could have.", "In revPBE+D3 it is a metal, whose electrons carry and scatter heat, so Slack's estimate is left out."]}, "run_times": {"this_calculation": ["revPBE+D3 relaxation in a fixed cell for the elastic constants, 5 runs (6 atoms, 6,348 k-points, spin-polarised): from 5 s (1 step) to 54 s (3 steps) on 16 vCPUs (AMD EPYC), summing to 2.0 min."]}}